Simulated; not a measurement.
{"formula": "Rb2PmDySe4", "space_group": "P2/m", "property": "refractive index and optical absorption", "method": {"name": "r²SCAN+rVV10 by independent particles, moved to HSE06's gap, without excitons, local fields, phonons or spin–orbit coupling", "program": "our DFT code", "known_error": "We have no test with 4f electrons held in the core, and in our tests on 54 other crystals with direct gaps over 1.2 eV, it missed the refractive index measured below the gap by 3% on average."}, "notes": ["The 4f electrons of Pm and Dy are held in the core, so every transition from or to them is missing, and the real crystal can absorb light below these onsets.", "The onsets share the error of HSE06's gap. In our tests on six semiconductors with 4f electrons in the core, HSE06's gap was narrower than the measured one, mostly an edge of absorption, by 0.35 eV on average and by up to 0.6.", "The remaining notes are on the crystal's structure and ground state.", "Pm and Dy are calculated as trivalent, with their 4f electrons held in the core, so those moments and levels are left out. Their PAW files are pslibrary's, regenerated with an added f projector that was set by agreement with VASP.", "The gap in r²SCAN+rVV10 is usually too narrow, but the 4f levels that are left out, above all Pr's and Tb's, can really lie inside a wide gap, and make the real one narrower still."], "structure": {"cell": {"a": 7.356, "b": 4.246, "c": 8.275, "beta": 107.22}, "sites": [["Rb", "1a", 0, 0, 0], ["Rb", "1e", 0.5, 0.5, 0], ["Pm", "1f", 0, 0.5, 0.5], ["Dy", "1g", 0.5, 0, 0.5], ["Se", "2m", 0.2399, 0, 0.7011], ["Se", "2n", 0.2731, 0.5, 0.3016]], "relaxed_in": "r²SCAN+rVV10", "starting_structure": "a calculated one from the Alexandria database"}, "values": {"refractive_index_at_long_wavelengths": 2.28, "electronic_permittivity": 5.19, "refractive_index_at_589_nm": 2.43, "refractive_index_at_589_nm_by_polarisation": {"perpendicular to the ab plane": 2.32, "along b": 2.48, "along a": 2.49}, "birefringence_at_long_wavelengths": 0.117, "birefringence_at_589_nm": 0.165, "abbe_number": null, "onset_of_direct_absorption_at_1_per_μm_eV": 3.28, "onset_above_band_gap_eV": 0.63, "onset_of_direct_absorption_at_10_per_μm_eV": 3.42, "direct_absorption_at_589_nm_per_μm": 0, "efficiency_of_an_ideal_solar_cell_0.5_μm_thick_by_direct_absorption_percent": 2.4}, "ground_state": {"method": "r²SCAN+rVV10", "program": "our DFT code", "energy_above_hull_meV_per_atom": 3, "magnetic_order_without_4f_moments": "none"}, "notes_on_the_results": {"notes": ["Every transition is moved up by 0.48 eV, which makes the least direct gap 2.66 eV, as in HSE06. That is also its band gap, to within 0.02 eV.", "The transition across r²SCAN+rVV10's least direct gap, at Γ, is weak: its Kane energy 2|p|²/m is 0.03 eV, as a mean over polarisations. That is summed over the 2 transitions within about 0.03 eV of the lowest. The first transition at that point whose mean Kane energy is 1 eV or more lies 0.71 eV higher.", "Direct absorption that is under 1 per μm, but can still matter in a thick piece, begins at the least direct gap of 2.66 eV.", "Some polarisation reaches 1 per μm at 3.25 eV, and at 3.34 eV all of them do, a spread of 0.09 eV. The first polarisation lies along b and the last nearly perpendicular to the ab plane, 90° apart.", "Up to 10 eV, the mean ε₂, smoothed by 0.1 eV, has peaks of 8.1 at 4.0 eV and 8.0 at 6.6 eV.", "The mean index rises by 0.1408 from 656 to 486 nm, for an Abbe number of 10.2, which doesn't count, since the crystal absorbs at or near those wavelengths.", "Sunlight (AM1.5G) offers 4.5 mA/cm² above the band gap of 2.65 eV, of which a film 500 nm thick on a mirror, with no reflection at its front, absorbs 1.1. With only the radiative loss of a perfect absorber with that gap, a film's efficiency would be 2.4%."]}, "run_times": {"this_property": ["Our DFT code, HSE06 single point with band energies (8 atoms, 48 k-points, bands at 3 k-points): 2.4 min on 16 vCPUs (Intel Xeon).", "Our DFT code, r²SCAN+rVV10 single point with independent-particle optics (8 atoms, 72 k-points, 36-point k-mesh for the optics, 106 bands, k·p interpolation between the k-points): 78 s on 4 vCPUs (Intel Xeon).", "Our DFT code, r²SCAN+rVV10 single point with independent-particle optics (8 atoms, 72 k-points, 1 k-point for the optics, 26 empty bands): 28 s on 4 vCPUs (Intel Xeon).", "Together these used 45 vCPU-minutes."]}}